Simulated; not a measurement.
{"material": "amorphous Si₃₉N₃₆C₂₅ at 3.017 g/cm³", "nominal_atomic_percent": {"C": 25.0, "N": 36.0, "Si": 39.0}, "how_its_cells_were_made": "Learned potentials (NEPs) cooled 6 melts of about 100 atoms (starting temperature 4200 to 5200 K) at 10 to 42 K/ps, at the stated density. Of several coolings of each, the amorphous one of lowest energy was annealed by the learned potential PET-MAD. The amorphous ones were 6 from NEP89. VASP, in r²SCAN+rVV10 without spin, then relaxed each glass's atoms at 0 K. Springs hindered gas molecules from forming while it was hot. The density is an input. So fast a quench leaves far more dangling bonds than a real film has, and the composition may really crystallise or unmix.", "cell": "Number 3 of 6. One cell's values scatter about the glass's.", "atoms_in_the_cell": {"C": 25, "N": 36, "Si": 39}, "structure": {"method": "A learned potential's quench, last relaxed in r²SCAN+rVV10 by our DFT code.", "cubic_cell_side_angstrom": 10.15, "positions_angstrom": {"C": [[3.43, 1.55, 8.3], [5.43, 8.55, 2.74], [1.56, 7.41, 8.22], [0.5, 9.74, 7.15], [3.42, 4.92, 4.27], [3.69, 5.11, 2.9], [2.66, 0.45, 7.56], [8.67, 1.22, 8.51], [4.4, 3.4, 5.87], [2.43, 8.17, 5.49], [6.19, 5.38, 0.77], [3.71, 1.82, 1.19], [4.01, 6.05, 4.97], [7.56, 5.74, 1.3], [6.76, 3.64, 3.25], [3.12, 3.69, 5.06], [5.26, 5.74, 5.46], [8.2, 6.95, 1.31], [5.47, 4.33, 5.73], [3.05, 7.06, 4.66], [4.68, 2.78, 1.69], [2.46, 5.22, 2.02], [4.82, 7.67, 2.09], [1.36, 0.12, 8.16], [4.17, 1.69, 2.71]], "N": [[1.62, 2.58, 2.58], [7.6, 4.17, 8.23], [8.09, 5.45, 5.62], [6.28, 2.03, 7.57], [4.84, 3.87, 8.96], [7.39, 2.93, 0.51], [6.66, 0.76, 4.2], [4.4, 9.59, 4.98], [0.79, 5.34, 6.24], [6.98, 6.82, 7.45], [3.02, 9.3, 10.09], [5.77, 0.66, 9.88], [8.8, 10.12, 5.68], [9.39, 8.81, 3.16], [7.09, 8.14, 4.86], [0.68, 7.66, 0.87], [8.99, 8.63, 9.09], [2.54, 4.53, 0.75], [2.03, 0.86, 4.62], [0.0, 6.24, 3.46], [8.15, 2.7, 5.73], [6.26, 8.05, 9.81], [2.3, 4.5, 8.27], [2.37, 8.79, 2.67], [1.08, 2.46, 9.76], [9.65, 5.95, 8.58], [1.1, 2.53, 6.8], [3.89, 6.56, 9.68], [7.9, 10.03, 1.15], [9.14, 1.38, 3.3], [9.7, 3.88, 1.96], [0.32, 3.84, 4.34], [0.46, 0.23, 1.02], [6.99, 9.49, 7.57], [9.66, 7.56, 5.76], [4.46, 8.37, 7.77]], "Si": [[0.01, 2.68, 3.09], [0.06, 7.47, 9.35], [8.01, 3.99, 1.8], [8.18, 5.66, 7.72], [0.75, 4.84, 2.86], [3.49, 4.89, 9.48], [5.28, 6.91, 0.45], [3.19, 7.95, 8.94], [1.09, 5.67, 7.88], [6.78, 6.7, 5.74], [6.0, 1.81, 2.95], [9.72, 7.37, 2.24], [2.81, 2.21, 3.8], [1.7, 9.11, 1.11], [8.18, 1.24, 4.8], [6.77, 0.73, 8.51], [0.97, 8.09, 6.54], [1.95, 2.8, 8.31], [6.46, 4.0, 9.61], [4.03, 0.69, 9.93], [5.29, 4.38, 2.23], [2.12, 2.82, 0.97], [6.81, 1.28, 0.97], [3.66, 9.17, 6.5], [1.41, 0.93, 6.22], [0.19, 0.99, 9.56], [8.79, 9.75, 7.54], [7.17, 3.95, 5.06], [9.75, 5.94, 5.13], [5.95, 9.37, 4.31], [1.37, 3.83, 5.69], [3.03, 7.07, 2.82], [4.73, 2.69, 7.57], [6.15, 8.15, 8.13], [7.9, 2.63, 7.48], [2.74, 9.47, 4.2], [9.27, 0.06, 2.17], [7.8, 8.5, 0.27], [8.78, 8.68, 4.8]]}}, "density": {"method": "It's an input.", "g_per_cm3": 3.02}, "pressure": {"method": "The static pressure at that density, in r²SCAN+rVV10 by our DFT code.", "known_error": "It was within 1.5 GPa of VASP's in 19 films. It depends on the quench, and isn't a prediction of a deposited film's stress.", "gpa": 1.5}, "thermal_conductivity": {"method": "Calculated by the harmonic theory of Allen and Feldman, in r²SCAN+rVV10 without spin, by our plane-wave PAW DFT code. That relaxed the cell's atoms again at its volume, to 0.003 eV/Å, and found its force constants by perturbation theory, at 500 eV and the k-point (¼, ¼, ¼). They were interpolated to 4×4×4 wavevectors. The long-ranged forces of the Born charges are left out in this cell, where the filled and empty levels at that k-point, which may be a defect's, lie within 0.5 eV, and the levels there are smeared by 0.05 eV. A mode's diffusivity sums its couplings to the others by the heat flux, and we gave that sum's delta function a Gaussian's standard deviation of 1.9 meV, which is four spacings of the lower half of the modes. The modes have Bose–Einstein statistics, and the structure is frozen at every temperature. Anharmonicity, the long free paths of sound waves, any electrons' heat and a film's interfaces are left out.", "known_error": "It failed its check, and can read far too low. For 17 films of silicon nitride, silicon and carbon at room temperature, it gave a median 0.7 of the measured value, and 0.4 to 1.0 for eight in ten. It told them apart no better than one constant does. Hydrogenated silicon came out at a third of the measured value, and a bulk diamond-like carbon at under a tenth. Three carbon films read 0.8 to 1.5 at room temperature, and 0.4 to 0.9 at 100 K.", "cautions": ["Some of these results are doubtful; see the notes after them."], "at_300_k_w_per_m_k": 1.43, "along_x_y_and_z_at_300_k_w_per_m_k": [1.39, 1.46, 1.43], "by_temperature_w_per_m_k": {"100 K": 0.522, "150 K": 0.856, "200 K": 1.11, "250 K": 1.29, "300 K": 1.43, "400 K": 1.6, "500 K": 1.69, "600 K": 1.75}, "notes_on_the_results": {"cautions": ["In this cell, halving or doubling the Gaussian changes the value at 100 K by 23%."]}}, "run_times": ["r²SCAN+rVV10 relaxation, perturbation theory and Allen–Feldman sums in our DFT code (100 atoms): 434 s on 16 vCPUs (AMD EPYC)."]}